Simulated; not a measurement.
{"formula": "Ag2ZrAl", "space_group": "P4mm", "property": "relaxed structure and formation energy", "method": {"name": "r²SCAN", "program": "dft", "known_error": "On alloys and other crystals with few anions or none in our tests, it missed measured formation enthalpies by 0.05 eV per atom and volumes by 1.5% on average. Its competing phases and elements may have used any of our builds. Put on one zero, their energies agreed within 0.13 meV per atom in nine of ten, but about one magnetic run in fifty ended in another state."}, "notes": ["A learned potential took the relaxation's first steps, and DFT finished it. No distortion of lower symmetry was looked for, except any that an order of spins or orbitals brings, so the crystal may be unstable against one.", "The hull is built from a list of measured and predicted phases of these elements, in the same method. Most of those were relaxed by a learned potential and then loosely by DFT, which in a few left the potential's cell as it was.", "In our tests the cohesive energies of 22 transition metals missed by 0.4 eV per atom on average, and a compound carries its elements' errors in proportion.", "The states at the Fermi level are averaged over about 0.1 eV.", "A label such as Ag1 counts that element's sites, in the structure's order.", "The formation energy is relative to fcc Ag, ω-Zr (lower in r²SCAN than its usual form) and fcc Al."], "values": {"formation_energy_eV_per_atom": -0.174, "energy_above_hull_meV_per_atom": 103, "cohesive_energy_eV_per_atom": 3.93, "band_gap_eV": 0.0, "states_at_fermi_level_per_eV_per_atom": 0.58, "unenhanced_sommerfeld_coefficient_mJ_per_K2_per_mol_of_atoms": 1.37, "density_g_per_cm3": 7.68, "volume_Å3_per_atom": 18.05, "magnetic_order": "none", "dimensions_of_bonding": 3, "is_polar": true, "nearest_neighbours_Å": {"Ag–Al": 2.74, "Ag–Ag": 2.91, "Zr–Al": 2.92}, "neighbours": {"Ag1": "4 Al at 2.74 Å and 8 Ag (4 at 2.91 and 4 at 3.06 Å) [cuboctahedron]", "Ag2": "8 Ag (4 at 2.91 and 4 at 3.06 Å) and 4 Zr at 3.04 Å [cuboctahedron]", "Zr": "4 Al at 2.92 Å, 4 Ag at 3.04 Å and 4 Zr at 3.06 Å [cuboctahedron]", "Al": "4 Ag at 2.74 Å, 4 Zr at 2.92 Å and 4 Al at 3.06 Å [cuboctahedron]"}, "lowest_mixture_of_other_formulas": [{"formula": "Ag", "share_of_atoms": 0.458}, {"formula": "Zr4Al3", "space_group": "P6/mmm", "share_of_atoms": 0.292, "formation_energy_eV_per_atom": -0.512, "structure_is_from": "the Materials Project"}, {"formula": "Zr2AgAl3", "space_group": "P6_3/mmc", "share_of_atoms": 0.25, "formation_energy_eV_per_atom": -0.51, "structure_is_from": "our own calculations"}], "energy_above_that_mixture_meV_per_atom": 103}, "structure": {"cell": {"a": 3.058, "c": 7.722}, "sites": [["Ag", "1a", 0, 0, 0], ["Ag", "1b", 0.5, 0.5, 0.2516], ["Zr", "1a", 0, 0, 0.528], ["Al", "1b", 0.5, 0.5, 0.7823]], "relaxed_in": "r²SCAN", "before_relaxation": {"source": "a calculated one from the Alexandria database", "space_group": "P4mm", "cell": {"a": 3.092, "c": 7.74}, "sites": [["Ag", "1a", 0, 0, 0], ["Ag", "1b", 0.5, 0.5, 0.2553], ["Zr", "1a", 0, 0, 0.5297], ["Al", "1b", 0.5, 0.5, 0.7821]]}}, "notes_on_the_results": {"notes": ["Another structure of this formula, one built by analogy in space group Fm-3m, lies 7 meV per atom above the crystal.", "No lower state came from starting with parallel or opposed spins. The first, coarse run had moments, which died in the relaxation."]}, "run_times": {"relaxation_and_ground_state": ["The learned potential PET-MAD, first guess at the structure, which DFT may not use (4 atoms): 7 s on 4 vCPUs (AMD EPYC).", "r²SCAN single point, 11 runs: from 3 s (4 atoms, 128 k-points, spin-polarised) to 13 s (8 atoms, 256 k-points, spin-polarised, light settings) on 4 vCPUs (AMD EPYC), summing to 65 s.", "r²SCAN relaxation, 2 runs (4 atoms, 576 k-points, spin-polarised): 13 s (8 steps) and 13 s (6 steps) on 4 vCPUs (AMD EPYC).", "r²SCAN relaxation (4 atoms, 2,904 k-points, 6 steps): 26 s on 16 vCPUs (Intel Xeon).", "r²SCAN single point with band energies (4 atoms, 588 k-points, bands at 270 k-points): 6 s on 4 vCPUs (AMD EPYC).", "Together these used 14 vCPU-minutes."]}}